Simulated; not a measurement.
{"fragment": "H2", "formula": "H2", "covered_by": "O*, 10 in the cell, or 9.1 a nm²", "face": "Ir(211)", "about": "Part of a network of reactions for the thermal atomic layer deposition of Ir on itself. The slab was cut from the crystal at rev-vdW-DF2's lattice (a = 3.859 Å), and is 8.5 Å thick, with its lowest 50% of atoms held. It has (111) terraces three atoms wide, between (100) steps. In rev-vdW-DF2's tests of this slab with Cl, CO and an adatom, a finer k-mesh than the energies' moved an energy of adsorption by up to 0.008 eV (0.4%), a wider cell (where the site was the same) by 0.009 eV (0.5%), and more held layers by 0.02 eV (1.2%), where the percentages are of those energies' mean size.", "method": "Plane-wave PAW DFT in our DFT code. rev-vdW-DF2 made the structures and vibrations, from starts that learned potentials proposed, and r²SCAN+rVV10, optB88-vdW and RPBE are single points on those structures. optB88-vdW is close kin to rev-vdW-DF2, so their agreement shows little. RPBE has no dispersion, so it binds large fragments too weakly, to the slab and to each other. A star marks what is adsorbed. Energies are electronic, with no zero-point energy unless they say so. PET-MAD ran with D3 dispersion. The slab is Ir72, with its lowest 36 atoms held, in a cell of 1.09 nm² by 25 Å, with a dipole correction. Its k-mesh is 2×2 shifted for structures and 3×3 shifted for energies, which are extrapolated from a Gaussian smearing of 0.2 eV. Each energy had a search for lower electronic states. rev-vdW-DF2's also tested for a magnet, and the other methods have spin only where it found one. In a bond or a structure the slab's atoms are marked (s) and the layer's (l), and z is from the slab's highest atom under the layer alone. Atoms count as bonded within 1.22 times the sum of their covalent radii plus 0.1 Å, and hollows of different stacking aren't told apart. Wavenumbers are with the slab held still, so by the reduced mass the stretch of a bond to one of its atoms is too low, by up to about half where that atom is much the lighter. The layer is held still too, so the stretch of a heavy atom's bond to one of its light atoms can be several times too low. The layer's copies are spectators, and whatever the equation names is added to them. Every structure has that same count, which stay whole on the slab but are arranged anew, and its energy is taken against the layer alone, as its own search arranged it, which needn't be the lowest way. What is added can squeeze the spectators into the rest of a small cell, which can cost more than on a wide face at this coverage. Only a metal atom that is added, bare or in a complex, may bond to spectators, and not if one of its ligands is their like. Any other bond to one counts as another species, and so as another step. Whether such a layer would form, or last at a process's temperature, isn't tested here.", "the_layer_alone_in_rev-vdW-DF2": {"copies_by_their_bonds": {"O to 2 Ir": 6, "O to 3 Ir": 4}}, "known_errors": ["Against 9 binding energies of H, O and small molecules on Ru, Rh and Ir, derived from measurements, the mean absolute error was 0.33 eV (29% of the mean size) in rev-vdW-DF2, 0.49 (43%) in r²SCAN+rVV10, 0.33 (29%) in optB88-vdW and 0.29 (25%) in RPBE. In rev-vdW-DF2, all of them were too strong. RPBE's error is mostly that of NH₃ and two alkanes, which it binds too weakly or not at all. In rev-vdW-DF2, 7 differences between them of over 0.2 eV (0.61 on average) were 25% off, and 100% had the right sign. So rev-vdW-DF2 missed our pass mark (0.2 eV and 25%, with differences under 50% off and 85% right in sign). Trends between faces are barely tested. No measured case had a halogen, a precursor or a large ligand, or was on Mo or a compound.", "That check is of clean faces. Among spectators only two values were checked, water's binding among O on Ru and CO's barrier to burning among O on Rh (with 0.44 of a layer, against the measured 0.5), and the mean absolute error was 0.18 eV (20% of the mean size) in rev-vdW-DF2, 0.33 (37%) in r²SCAN+rVV10, 0.18 (21%) in optB88-vdW and 0.27 (30%) in RPBE. These are too few for a pass.", "A lower arrangement may exist. A fragment that is no step's reactant has seldom had such a start.", "Of 161 random states and tops on covered faces, a search twice as long from another seed found one lower by over 0.1 eV for 29 (18%), by 1.12 eV at most, and only a higher one for 25. It found one for 1 of the 2 that had none.", "In 14 random cases with no spin in the narrower cells, VASP's r²SCAN+rVV10 gave the saddles' heights over their two ends within 0.008 eV of this program's on average (1.0% of their mean size), and 0.04 eV at worst."], "search": "The learned potential PET-MAD relaxed 56 starts, and then 32 changes to the lowest. The starts brought the free molecule down onto the layer or into a hole in it, or took its poses from the clean face, so a lower form may lie behind a barrier. One more had DFT's state on the clean face, held while the spectators settled. Some were set aside, as it left the surface (8 starts); it broke up (1 start). Another learned potential relaxed the lowest again. DFT relaxed 6 of the proposed structures.", "reaction": "H2(g) → H2*", "its_energy_eV": {"covered": {"rev-vdW-DF2": -0.09, "r²SCAN+rVV10": -0.09, "optB88-vdW": -0.12, "RPBE": 0.02, "range": "0.14 eV, of values near zero (0.03 eV without RPBE)", "signs": "too near zero to tell"}}, "entrance": "PET-MAD pressed the molecule through the layer onto the slab and lifted it off in several ways, and DFT relaxed only the highest point of the lowest one or two, with the height of its centre held and springs that keep its bonds from stretching far, which can raise it. A point whose layer then moved by over 0.8 Å is passed over, so the easiest way in may be lower. It lay 2.2 Å from the slab, and at -0.02 eV against the free molecule in rev-vdW-DF2. So no clear barrier over the gas was seen, but the potential may hide one further in. The layer moved by up to 0.3 Å in that relaxation, so a point further in may lie higher.", "in_rev-vdW-DF2": {"bonded": "it lies clear of the slab", "bonds_to_the_slab_Å": "none, and the nearest contact is 3.67 Å", "own_bonds_Å": {"H1–H2": 0.75}, "bader_charge_e": 0.0, "bader_charges_e": {"H1": -0.01, "H2": 0.01}, "work_function_eV": {"the_layer_alone": 6.91, "with_it": 6.89}, "wavenumbers_cm-1": "58 97 136 182 197 4268", "to_the_nearest_spectators_Å": ["H2–O(l) 2.87", "H2–O(l) 3.11", "H2–O(l) 3.38"], "structure_Å": "H1 0.00 0.00 2.50; H2 -0.73 -0.12 2.36; O(l) -2.99 -1.49 1.26; O(l) -2.23 1.55 0.20; O(l) -1.00 -3.32 1.32"}, "notes": ["So that value says nothing of the layer's effect, and isn't given."], "doubts": ["Some of these results are doubtful; see the notes after them."], "notes_on_the_results": {"doubts": ["H2* has a pose 0.26 eV lower in rev-vdW-DF2 that counts as broken, though its H–H distance is only 1.02 Å, so its energy depends on where a bond is taken to end.", "In rev-vdW-DF2 3 of 6 starts of H2* didn't stay as they were. The lowest of those became 2 H*, 0.32 eV below the given state, which may be short-lived."]}, "run_times": ["a search for a fragment's layers with the learned potential PET-MAD (94 atoms): 4,144 s on 16 vCPUs (AMD EPYC).", "anneals by molecular dynamics, and relaxations with a learned potential, and not DFT (82 atoms): 104 s on one shared H100.", "relaxations with a learned potential, and not DFT, 2 runs (82 to 84 atoms): 1 s each on one shared H100.", "rev-vdW-DF2 relaxation of a slab in our DFT code, 10 runs (82 to 84 atoms): 72 to 401 s each on 16 vCPUs (AMD EPYC, Intel Xeon).", "rev-vdW-DF2 single point on a slab in our DFT code, with a search for lower electronic states, 4 runs (82 to 84 atoms): 83 to 715 s each on 16 vCPUs (AMD EPYC, Intel Xeon).", "a search for a fragment's poses with the learned potential PET-MAD (74 atoms): 238 s on 16 vCPUs (Intel Xeon).", "a search for a fragment's poses among spectators with the learned potential PET-MAD (84 atoms): 460 s on 16 vCPUs (AMD EPYC).", "a search for spectators' places around a held fragment with the learned potential PET-MAD (84 atoms): 121 s on 16 vCPUs (Intel Xeon).", "r²SCAN+rVV10 single point on a slab in our DFT code, with a search for lower electronic states, 3 runs (82 to 84 atoms): 148 to 194 s each on 16 vCPUs (AMD EPYC).", "optB88-vdW single point on a slab in our DFT code, with a search for lower electronic states, 3 runs (82 to 84 atoms): 52 to 102 s each on 16 vCPUs (AMD EPYC).", "RPBE single point on a slab in our DFT code, with a search for lower electronic states, 3 runs (82 to 84 atoms): 38 to 61 s each on 16 vCPUs (AMD EPYC).", "rev-vdW-DF2 force constants of an adsorbate by finite differences in our DFT code (84 atoms): 222 s on 16 vCPUs (AMD EPYC).", "rev-vdW-DF2 relaxation with a molecule's height held in our DFT code, with the learned potential PET-MAD choosing the steps, 2 runs (84 atoms): 139 to 298 s each on 16 vCPUs (AMD EPYC, Intel Xeon)."]}